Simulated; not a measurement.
{"series": "MoO* → Mo* + O*, on the clean faces of conductors", "what_changes": "the face", "about": "These values are gathered from the members' own records, and the series may have further members that aren't given here. A pair of members is compared in the methods that have both. The methods disagree on it if two put it in opposite orders, each by more than any stated margin, and it's otherwise too close to tell if one is within that margin. Signs are counted likewise. A percentage is null where the mean size is within the margin. Agreement between methods doesn't show that they're right.", "quantities": [{"quantity": "the reaction's energy, in eV", "methods_and_checks": ["Plane-wave PAW DFT. rev-vdW-DF2 made the structures and vibrations, from starts that learned potentials proposed, and r²SCAN+rVV10, optB88-vdW and RPBE are single points on those structures. optB88-vdW is close kin to rev-vdW-DF2, so their agreement shows little, and RPBE has no dispersion, so it binds large fragments too weakly. A star marks what is adsorbed. Each fragment is alone in its cell on a clean face, where a film that grows is crowded and rough. Energies are electronic, with no zero-point energy unless they say so. Against 9 binding energies of H, O and small molecules on Ru, Rh and Ir, derived from measurements, the mean absolute error was 0.33 eV (29% of the mean size) in rev-vdW-DF2, 0.49 (43%) in r²SCAN+rVV10, 0.33 (29%) in optB88-vdW and 0.29 (25%) in RPBE. In rev-vdW-DF2, all of them were too strong. RPBE's error is mostly that of NH₃ and two alkanes, which it binds too weakly or not at all. In rev-vdW-DF2, 7 differences between them of over 0.2 eV (0.61 on average) were 25% off, and 100% had the right sign. So rev-vdW-DF2 missed our pass mark (0.2 eV and 25%, with differences under 50% off and 85% right in sign). Trends between faces are barely tested. No measured case had a halogen, a precursor or a large ligand, or was on Mo or a compound. In all 26 whole reactions that were checked against tabulated enthalpies (of metal halides, carbonyls and RuO₄), all four methods put the way from the gaseous precursor to the film too far uphill, by a mean 1.6 to 1.9 eV a molecule (47% to 57% of the mean size). Their spread doesn't show this error, and how it's shared among the steps is unknown."], "members": [{"member": "Mo(110)", "rev-vdW-DF2": -0.46, "r²SCAN+rVV10": -0.45, "optB88-vdW": -0.48, "RPBE": -0.53}, {"member": "Mo(111)", "rev-vdW-DF2": 0.19, "r²SCAN+rVV10": 0.22, "optB88-vdW": 0.21, "RPBE": 0.47}, {"member": "Mo(321)", "rev-vdW-DF2": 0.19, "r²SCAN+rVV10": 0.22, "optB88-vdW": 0.19, "RPBE": 0.22}, {"member": "Mo₃Si(110)", "rev-vdW-DF2": 0.62, "r²SCAN+rVV10": 0.66, "optB88-vdW": 0.62, "RPBE": 0.72}, {"member": "Mo₅Si₃(110)", "rev-vdW-DF2": 0.2, "r²SCAN+rVV10": 0.09, "optB88-vdW": 0.2, "RPBE": 0.49}, {"member": "hexagonal MoSi₂(10-11)", "rev-vdW-DF2": 0.44, "r²SCAN+rVV10": 0.46, "optB88-vdW": 0.48, "RPBE": 0.25}, {"member": "tetragonal MoSi₂(110)", "rev-vdW-DF2": 0.19, "r²SCAN+rVV10": 0.21, "optB88-vdW": 0.16, "RPBE": 0.27}, {"member": "tetragonal MoSi₂(112)", "rev-vdW-DF2": 0.44, "r²SCAN+rVV10": 0.48, "optB88-vdW": 0.4, "RPBE": 0.57}, {"member": "β-Mo₂N(001)", "rev-vdW-DF2": 0.79, "r²SCAN+rVV10": 0.9, "optB88-vdW": 0.77, "RPBE": 0.93}], "agreement": {"margin": 0.05, "all methods but RPBE": {"on_each_member's_sign": {"agree": 9, "disagree": 0}, "on_each_pair's_order": {"agree": 29, "disagree": 0, "too_close_to_tell": 7}}, "all methods": {"on_each_member's_sign": {"agree": 9, "disagree": 0}, "on_each_pair's_order": {"agree": 25, "disagree": 5, "too_close_to_tell": 6}}, "r²SCAN+rVV10 against rev-vdW-DF2": {"on_each_member's_sign": {"agree": 9, "disagree": 0}, "on_each_pair's_order": {"agree": 29, "disagree": 0, "too_close_to_tell": 7}, "mean_difference": 0.0211, "mean_absolute_difference_as_percent_of_the_mean_size": 11.6, "mean_absolute_difference_in_changes_between_members_as_percent_of_their_mean_size": 14.5}, "optB88-vdW against rev-vdW-DF2": {"on_each_member's_sign": {"agree": 9, "disagree": 0}, "on_each_pair's_order": {"agree": 29, "disagree": 0, "too_close_to_tell": 7}, "mean_difference": -0.00556, "mean_absolute_difference_as_percent_of_the_mean_size": 4.8, "mean_absolute_difference_in_changes_between_members_as_percent_of_their_mean_size": 7.5}, "RPBE against rev-vdW-DF2": {"on_each_member's_sign": {"agree": 9, "disagree": 0}, "on_each_pair's_order": {"agree": 25, "disagree": 2, "too_close_to_tell": 9}, "mean_difference": 0.0878, "mean_absolute_difference_as_percent_of_the_mean_size": 37.2, "mean_absolute_difference_in_changes_between_members_as_percent_of_their_mean_size": 46.0}}}, {"quantity": "the barrier, as the rise from the reactants to the highest of them, the top and the products, in eV", "methods_and_checks": ["Plane-wave PAW DFT. rev-vdW-DF2 made the structures and vibrations, from starts that learned potentials proposed, and r²SCAN+rVV10, optB88-vdW and RPBE are single points on those structures. optB88-vdW is close kin to rev-vdW-DF2, so their agreement shows little, and RPBE has no dispersion, so it binds large fragments too weakly. A star marks what is adsorbed. Each fragment is alone in its cell on a clean face, where a film that grows is crowded and rough. Energies are electronic, with no zero-point energy unless they say so. Against 15 barriers of small molecules on Ru, Rh, Ir and NiAl, derived from measurements (three are those of functionals that match molecular beams, one of them RPBE), the mean absolute error was 0.41 eV (46% of the mean size) in rev-vdW-DF2, 0.50 (55%) in r²SCAN+rVV10, 0.35 (39%) in optB88-vdW and 0.16 (18%) in RPBE. On average rev-vdW-DF2 put the 7 from the gas 0.56 eV (77%) too low, the 5 splittings on the surface 0.29 eV (31%) too low and the 3 recombinations 0.28 eV (22%) too high. In rev-vdW-DF2, 29 differences between them of over 0.2 eV (0.87 on average) were 58% off, and 86% had the right sign. So rev-vdW-DF2 missed our pass mark (0.2 eV and 25%, with differences under 50% off and 85% right in sign). RPBE met it. Trends between faces are barely tested. No measured case had a halogen, a precursor or a large ligand, or was on Mo or a silicide. In all 26 whole reactions that were checked against tabulated enthalpies (of metal halides, carbonyls and RuO₄), all four methods put the way from the gaseous precursor to the film too far uphill, by a mean 1.6 to 1.9 eV a molecule (47% to 57% of the mean size). Their spread doesn't show this error, and how it's shared among the steps is unknown."], "members": [{"member": "Mo(110)", "rev-vdW-DF2": 0.19, "r²SCAN+rVV10": 0.21, "optB88-vdW": 0.16, "RPBE": 0.13}, {"member": "Mo(111)", "rev-vdW-DF2": 0.9, "r²SCAN+rVV10": 1.03, "optB88-vdW": 0.86, "RPBE": 0.8}, {"member": "Mo(321)", "rev-vdW-DF2": 0.59, "r²SCAN+rVV10": 0.62, "optB88-vdW": 0.58, "RPBE": 0.55}, {"member": "Mo₃Si(110)", "note": "On a rigid slab the saddle has no imaginary mode, so its lowest one is left out of the rates.", "rev-vdW-DF2": 0.93, "r²SCAN+rVV10": 0.95, "optB88-vdW": 0.92, "RPBE": 1.0}, {"member": "Mo₅Si₃(110)", "note": "On a rigid slab the saddle has no imaginary mode, so its lowest one is left out of the rates.", "rev-vdW-DF2": 0.72, "r²SCAN+rVV10": 0.72, "optB88-vdW": 0.73, "RPBE": 0.96}, {"member": "hexagonal MoSi₂(10-11)", "note": "On a rigid slab the saddle has no imaginary mode, so its lowest one is left out of the rates. ", "rev-vdW-DF2": 0.93, "r²SCAN+rVV10": 0.95, "optB88-vdW": 0.92, "RPBE": 0.84}, {"member": "tetragonal MoSi₂(110)", "note": "On the lowest proposed path DFT couldn't converge this step's saddle, so the barrier is only an estimate, which may be too high or too low.", "r²SCAN+rVV10": 0.82, "optB88-vdW": 0.72, "RPBE": 0.81}, {"member": "tetragonal MoSi₂(112)", "note": "On a rigid slab the saddle has no imaginary mode, so its lowest one is left out of the rates. ", "rev-vdW-DF2": 1.15, "r²SCAN+rVV10": 1.24, "optB88-vdW": 1.1, "RPBE": 1.39}, {"member": "β-Mo₂N(001)", "note": "On a rigid slab the saddle has no imaginary mode, so its lowest one is left out of the rates.", "rev-vdW-DF2": 1.17, "r²SCAN+rVV10": 1.14, "optB88-vdW": 1.13, "RPBE": 1.2}]}]}